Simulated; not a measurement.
{"formula": "LiMgInO3", "space_group": "Imm2", "property": "electric field gradients and quadrupole couplings", "method": {"name": "r²SCAN", "program": "dft", "known_error": "In our tests on 74 crystals, 83 quadrupole couplings of various elements lay typically 10% from the measured ones, and within 25% four times in five, though small ones can be far off."}, "notes": ["The gradients are for atoms at rest. Vzz is the tensor's principal value of largest size. A coupling is the size of eQVzz/h, for the isotope's tabulated quadrupole moment Q (Stone, IAEA, INDC(NDS)-0833, 2021). A site's number counts its element's sites in the structure's order.", "Spin–orbit coupling is left out, which can move the gradients at and beside In. In our tests it moved some heavy elements' by next to nothing, and Bi's in Bi₂Se₃ by over half.", "The remaining notes are on the crystal's structure and ground state.", "The gap in r²SCAN is typically 20 to 30% too narrow, by our tests."], "caution": "Some of these results are doubtful; see the notes after them.", "structure": {"cell": {"a": 3.099, "b": 4.265, "c": 9.291}, "sites": [["Li", "2a", 0, 0, 0], ["Mg", "2a", 0, 0, 0.3484], ["In", "2a", 0, 0, 0.6731], ["O", "2b", 0, 0.5, 0.0069], ["O", "2b", 0, 0.5, 0.3398], ["O", "2b", 0, 0.5, 0.6937]], "relaxed_in": "r²SCAN", "starting_structure": "a calculated one, made by putting other elements into a structure from the Materials Project or the Crystallography Open Database and relaxing it with the learned potential PET-OMat"}, "values": {"sites": {"Li": {"Vzz_1e21_V_per_m2": -0.079, "asymmetry": 0.32, "isotope": "7Li", "quadrupole_coupling_size_MHz": 0.076, "highest_NQR_line_MHz": 0.039}, "Mg": {"Vzz_1e21_V_per_m2": 0.32, "asymmetry": 0.95, "isotope": "25Mg", "quadrupole_coupling_size_MHz": 1.55, "highest_NQR_line_MHz": 0.413}, "In": {"Vzz_1e21_V_per_m2": -2.28, "asymmetry": 0.08, "Vzz_axis": "along b (towards a neighbouring O)", "isotope": "115In", "quadrupole_coupling_size_MHz": 42.5, "highest_NQR_line_MHz": 7.09}, "O1": {"Vzz_1e21_V_per_m2": -4.76, "asymmetry": 0.36, "isotope": "17O", "quadrupole_coupling_size_MHz": 2.95, "highest_NQR_line_MHz": 0.863}, "O2": {"Vzz_1e21_V_per_m2": -2.43, "asymmetry": 0.28, "isotope": "17O", "quadrupole_coupling_size_MHz": 1.51, "highest_NQR_line_MHz": 0.445}, "O3": {"Vzz_1e21_V_per_m2": 6.2, "asymmetry": 0.02, "isotope": "17O", "quadrupole_coupling_size_MHz": 3.84, "highest_NQR_line_MHz": 1.15}}}, "ground_state": {"method": "r²SCAN", "program": "dft", "energy_above_hull_meV_per_atom": 14, "magnetic_order": "none"}, "notes_on_the_results": {"notes": ["By Löwdin's projections, In's p orbital along the axis of Vzz holds 0.45 electrons, and the two across it 0.44 each on average. These counts move charge from anions to cations, so they compare only between sites with like neighbours, and to about 0.03 electron. In our tests an imbalance of under 0.2 electron followed the gradient poorly.", "Where the asymmetry is near 1, Vzz's sign and axis say little."]}, "run_times": {"this_property": ["r²SCAN single point with electric field gradients (6 atoms, 576 k-points): 14 s on 4 vCPUs (Intel Xeon).", "r²SCAN single point (6 atoms, 576 k-points): 16 s on 4 vCPUs (Intel Xeon).", "Together these used 2.0 vCPU-minutes."]}}